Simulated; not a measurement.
{"formula": "AuCr2HS4", "space_group": "P-6m2", "property": "altermagnetism and spin splitting", "method": {"name": "r²SCAN", "program": "dft", "known_error": "Its classing of a given order agreed with a second analysis for all 137 antiferromagnets in our tests, and r²SCAN overstated the largest splitting by 40% in the one metal that we set against photoemission (Yang et al., arXiv:2405.12575)."}, "notes": ["The remaining notes are on the crystal's structure and ground state.", "With spin–orbit coupling a gap in r²SCAN is usually too narrow, so it needn't be nearer the real one than the gap without.", "r²SCAN can choose the wrong magnetic order, or give one to a crystal that really has none."], "caution": "The crystal's structure or ground state is in some doubt; see the notes after the results.", "structure": {"cell": {"a": 3.551, "c": 12.873}, "sites": [["Au", "1a", 0, 0, 0], ["Cr", "2h", "1/3", "2/3", 0.2759], ["H", "1f", "2/3", "1/3", 0.5], ["S", "2g", 0, 0, 0.1785], ["S", "2i", "2/3", "1/3", 0.3735]], "relaxed_in": "r²SCAN", "starting_structure": "a calculated one from the Open Quantum Materials Database"}, "values": {"is_altermagnet": true, "largest_spin_moment_within_a_sphere_μB": 2.75, "wave_type": "g", "mean_splitting_in_the_top_1_eV_of_filled_states_eV": 0.01, "mean_splitting_in_the_bottom_1_eV_of_empty_states_eV": 0.028, "largest_splitting_in_those_filled_states_eV": 0.07, "is_clearly_below_other_sorts_of_order": true, "best_other_order_less_best_altermagnet_meV_per_magnetic_atom": 2.7}, "ground_state": {"method": "r²SCAN", "program": "dft", "energy_above_hull_meV_per_atom": 26, "magnetic_order": "antiferromagnetic"}, "notes_on_the_results": {"notes": ["In the calculated order, spins are parallel out to 3.55 Å, and opposed in all of the Cr–Cr pairs at 5.77 Å and in none at 6.15 Å. The real crystal's pattern can be another.", "It is an altermagnet, of g-wave type. No translation or inversion takes one spin's atoms to the other's, but a sixfold rotoinversion does. So the two spins' bands are split, with a sign that changes across four surfaces through Γ. Of the orders that were searched, the best that isn't an altermagnet lies 2.8 meV per Cr higher. That compares the best order of each sort on the structure and k-points of the search's rougher runs, and so leaves out what each gains by relaxing. The two oppose about the same shares of the near pairs of spins, so a list of orders by those shares may show them as one. An order that alternates from cell to cell is no altermagnet. For each of the 3 distinct ways to double the cell, the one that is most like this order was also run, with no atom moved from this order's own relaxed structure. The lowest of those, which alternates across the (001) planes, lies 2.7 meV per Cr higher. The energy that is given for the best other order counts the lowest of the doubled cells too.", "The splittings leave out spin–orbit coupling, and are between each band and the same band of the other spin at its k-point. A mean splitting is over a mesh of 1,009 k-points that is skewed to keep off the planes where symmetry allows no splitting. The largest splitting found in the top 1 eV of the filled states is 0.070 eV, between −0.97 and −0.90 eV from the valence top, at a point near k = (0.39, 0.12, 0.24). Bands are paired in order of energy, which understates a splitting where they cross. Here k is in the reciprocal axes of the conventional cell.", "The remaining notes are on the crystal's structure and ground state.", "Without a U, the gap in r²SCAN of a compound with moments on an open d shell can be several times too narrow."]}, "run_times": {"this_property": ["r²SCAN single point with band energies (8 atoms, 363 k-points, bands at 504 k-points, spin-polarised): 40 s on 16 vCPUs (Intel Xeon).", "r²SCAN single point, 2 runs (spin-polarised): 20 s (8 atoms, 256 k-points) and 36 s (16 atoms, 128 k-points) on 4 vCPUs (Intel Xeon).", "r²SCAN single point, 2 runs (16 atoms, 128 k-points, spin-polarised): 21 s each on 16 vCPUs (Intel Xeon).", "Together these used 26 vCPU-minutes."]}}